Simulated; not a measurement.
{"formula": "SrNi3Zn6", "space_group": "R3m", "property": "orbital make-up of the electronic states", "method": {"name": "r²SCAN, with Löwdin's projections of the states", "program": "our DFT code", "known_error": "In our tests on 61 crystals, our DFT code and VASP agreed within 0.05 eV on a centre and 1 point on a share nine times in ten, but another choice of orbitals often changes a share by 10 to 60% of itself, and typically moves a centre by 0.1 eV, or by 0.3 for an early metal's d and 0.7 for a metal's p."}, "notes": ["Our DFT code projects the states on free atoms' orbitals, made orthogonal by Löwdin's method, and our own script averages over energy, so counts and shares are approximate.", "A shell's centre is the mean energy of the middle 80% of its filled states, over all its element's atoms, and its marks are the means around their 10% and 90% points. Its count includes its share of the bonds, so a formally empty shell has one too.", "In our tests against measurement (in arXiv:1505.05245 and arXiv:2007.11150), r²SCAN put the d states of Zn and Cd 1.6 to 3.2 eV too high.", "Energies are from the Fermi level, and states are counted down to −12 eV, or −17 for Zn 3d. A shell may have gaps between its marks, so its centre is a mean and needn't be a level. Weight in a distant band can pull a mark far out, and the centre too.", "Densities of states are of both spins, and are converged to about 5%, except beside narrow peaks and in dips. Those at the Fermi level are averaged over about 0.1 eV, so beside a steep edge they take in its tail.", "The empty d shell of Sr is projected on for the shares, and not for the counts.", "The d shell of Sr is wide enough to take in part of the neighbours' states, so its weight at the Fermi level can be too high."], "caution": "Some of these results are doubtful; see the notes after them.", "values": {"filled_shells": {"Ni 3d": {"electrons_per_atom": 9.1, "centre_eV": -1.54, "lower_mark_eV": -2.6, "upper_mark_eV": -0.7}, "Zn 3d": {"electrons_per_atom": 10.0, "centre_eV": -7.41, "lower_mark_eV": -7.9, "upper_mark_eV": -6.9}}, "states_at_the_fermi_level_per_eV_per_atom": 0.33, "mean_states_per_eV_per_atom_in_ranges_from_the_fermi_level": {"−1.5 to 0 eV": 1.06, "−0.3 to 0 eV": 0.44, "0 to 0.3 eV": 0.3, "0 to 1.5 eV": 0.33}, "shares_at_the_fermi_level_percent": {"Ni 3d": 36, "Sr 4d": 16, "Zn 3d": 1, "the rest": 47}, "states_at_the_fermi_level_per_eV_per_atom_of_its_element": {"Sr 4d": 0.52, "Ni 3d": 0.4, "Zn 3d": 0.007}}, "structure": {"cell": {"a": 5.264, "c": 19.108}, "sites": [["Sr", "3a", 0, 0, 0], ["Ni", "3a", 0, 0, 0.1438], ["Ni", "3a", 0, 0, 0.3389], ["Ni", "3a", 0, 0, 0.6715], ["Zn", "9b", 0.1675, 0.8325, 0.4443], ["Zn", "9b", 0.1687, 0.8313, 0.2374]], "relaxed_in": "r²SCAN", "starting_structure": "a calculated one from the Alexandria database"}, "ground_state": {"method": "r²SCAN", "program": "our DFT code", "energy_above_hull_meV_per_atom": 112, "magnetic_order": "none"}, "notes_on_the_results": {"notes": ["Within 1.5 eV of the Fermi level the density of states, per eV and atom and averaged over about 0.1 eV, is highest (2.05) at −1.20 eV. It stays above half of that from −2.08 to −0.98 eV, which reaches beyond those 1.5 eV. Within 1.5 eV of the Fermi level it is lowest (0.25) at +1.35 eV.", "The rest of the states lies in shells that aren't named, such as most elements' outer s, or in no orbital, as between the atoms. At the Fermi level it is so large that the named shells are a poor description. Most metals' empty p shells aren't projected on, so their neighbours' counts and shares take in part of that weight."]}, "run_times": {"this_property": ["Our DFT code, r²SCAN single point with density of states, 2 runs (10 atoms, 8×8×8 k-mesh, 15×15×15 k-mesh for the density of states): 60 to 83 s each on 16 vCPUs (Intel Xeon).", "Of these, the runs added for the analysis of the shells (methods run: r²SCAN) used 22 vCPU-minutes.", "Of these, the runs added for the analysis of the Fermi level (methods run: r²SCAN) used 16 vCPU-minutes.", "A calculation may also rest on runs that weren't added for it."]}}